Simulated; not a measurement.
{"formula": "Sr4SbAsO", "space_group": "I4mm", "property": "Pockels effect", "method": {"name": "r²SCAN perturbation theory for χ⁽²⁾, the Raman tensors and the Born charges, and r²SCAN+rVV10 finite displacements for the vibrations at Γ, in a clamped cell at 0 K and at low optical frequency", "program": "The DFT code, with our own scripts for combining those by Veithen, Gonze and Ghosez's formula", "known_error": "In our tests on three crystals whose gaps in r²SCAN are under 1.5 eV, CdSe's r was 0.9 times the measured one, GaAs's 1.4 times, and CuCl's had the wrong sign."}, "notes": ["r is in Voigt's notation, with x, y and z along a, b and c. Symmetry gives the entries that aren't listed, and all change sign in the inverted crystal.", "Each largest value is over all polarisations of the light and directions of the field. The field's sense, which isn't given, is the one that makes r positive, and its parts' signs follow that.", "A field E changes the refractive index n by −n³rE/2.", "The values leave out spin–orbit coupling.", "The remaining notes are on the crystal's structure and ground state.", "The gap in r²SCAN+rVV10 is typically 20 to 30% too narrow, by our tests.", "With spin–orbit coupling a gap in r²SCAN+rVV10 is usually too narrow, so it needn't be nearer the real one than the gap without."], "values": {"largest_r_pm_per_V": 1.61, "largest_n3r_pm_per_V": 29.8, "largest_n3r_over_the_permittivity_along_the_field_pm_per_V": 2.08, "of_the_largest_r": {"light_polarised": "at θ = 90° from z, at any φ", "field": "along c", "electrons_part_pm_per_V": 0.41, "ions_part_pm_per_V": 1.2, "clamped_permittivity_along_the_field": 14.4, "vibrations_that_give_most": [{"frequency_cm-1": 100, "part_pm_per_V": 0.54, "kinetic_energy": "84% on Sr"}, {"frequency_cm-1": 151, "part_pm_per_V": 0.45, "kinetic_energy": "75% on As and 22% on Sr"}, {"frequency_cm-1": 127, "part_pm_per_V": 0.15, "kinetic_energy": "69% on Sb and 29% on Sr"}]}, "r_pm_per_V": {"r13": 1.61, "r33": -1.21, "r51": 1.14}, "electrons_parts_pm_per_V": {"r13": 0.41, "r33": -0.56, "r51": 0.43}, "ions_parts_pm_per_V": {"r13": 1.2, "r33": -0.65, "r51": 0.71}, "refractive_indices_for_light_polarised": {"across c": 2.647, "along c": 2.582}}, "structure": {"cell": {"a": 4.871, "c": 17.063}, "sites": [["Sr", "2a", 0, 0, 0], ["Sr", "2a", 0, 0, 0.3498], ["Sr", "4b", 0, 0.5, 0.1608], ["Sb", "2a", 0, 0, 0.8039], ["As", "2a", 0, 0, 0.5317], ["O", "2a", 0, 0, 0.1465]], "relaxed_in": "r²SCAN+rVV10", "starting_structure": "a calculated one, made by putting other elements into a structure from the Materials Project or the Crystallography Open Database and relaxing it with the learned potential PET-OMat"}, "ground_state": {"method": "r²SCAN+rVV10", "program": "dft", "energy_above_hull_meV_per_atom": 0, "magnetic_order": "none"}, "notes_on_the_results": {"notes": ["The electrons' response keeps r²SCAN's own gap, which is about 1.5 eV on its k-mesh, though a mesh can miss the band edges. The cell is clamped, as above its acoustic resonances, so the part that a piezoelectric strain adds is left out.", "The product n³r is largest for about the same light and field as r.", "The ratio of n³r to the clamped permittivity along the field is largest for about the same light and field as r."]}, "run_times": {"this_property": ["r²SCAN DFPT Raman tensors and χ⁽²⁾ with their ground state (7 atoms, 5×5×5 k-mesh, 13×13×13 k-mesh for the density and further k-points of its own for the field's response): 3.7 min on 16 vCPUs (AMD EPYC).", "r²SCAN+rVV10 finite-difference Γ-point phonons with their ground state (7 atoms, 72 k-points): 43 s on 16 vCPUs (AMD EPYC).", "r²SCAN DFPT permittivity and Born charges with their ground state (7 atoms, 72 k-points, 486-point k-mesh for the density and further k-points of its own for the field's response): 2.5 min on 4 vCPUs (AMD EPYC).", "Together these used 81 vCPU-minutes."]}}